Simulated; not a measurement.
{"formula": "CrCo3", "space_group": "P6_3/mmc", "property": "magnetic moments under pressure", "method": {"name": "r²SCAN, from cells of slightly less and more volume with the shape and atoms relaxed, at 0 K", "program": "dft", "known_error": "In our tests of r²SCAN on three strongly magnetic metals, the net moment's fall with pressure was within 12% of the measured one in two of them, but three times too small in YFe₂, and in 29 crystals whose d ln m/d ln V was 1 or more, another meta-GGA found no magnetic order in half, and typically differed by a factor of two in the rest."}, "notes": ["The remaining notes are on the crystal's structure and ground state.", "r²SCAN puts the magnetic metals Cr, Fe and Co too low in energy beside many of their compounds, so one that has been made can seem unstable, most of all where that element is among its competing phases.", "r²SCAN can give a metal moments that are too large, or that the real one lacks, and can choose the wrong order."], "structure": {"cell": {"a": 5.019, "c": 4.067}, "sites": [["Cr", "2c", "1/3", "2/3", 0.25], ["Co", "6h", 0.8385, 0.677, 0.25]], "relaxed_in": "r²SCAN", "starting_structure": "a calculated one from the Open Quantum Materials Database"}, "values": {"log_moment_slope_with_log_volume": 1.47, "hydrostatic_bulk_modulus_GPa": 166}, "ground_state": {"method": "r²SCAN", "program": "dft", "energy_above_hull_meV_per_atom": 140, "magnetic_order": "ferrimagnetic"}, "notes_on_the_results": {"notes": ["With 2% less and more volume (steps of 0.02 in ln V), and the shape and atoms relaxed, in the same magnetic order, the pressure changes by +3.48 and −3.18 GPa, which is a bulk modulus of 166 GPa. Each 1% of volume changes a by 0.32% and c by 0.36%.", "The integral of the spin density's size, which is 2.00 μB per atom, changes by −3.02% when squeezed and by +2.84% when stretched, so d ln m/d ln V is 1.47. The net moment changes by −0.019 and +0.013 μB per formula unit."]}, "run_times": {"this_property": ["r²SCAN relaxation in a fixed cell, 5 runs (8 atoms, 1,200 k-points, spin-polarised): from 13 s (1 step) to 18 s (3 steps) on 16 vCPUs (AMD EPYC), summing to 79 s."]}}